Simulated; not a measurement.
{"formula": "Li8PbO6", "space_group": "R-3", "property": "point defect", "of": {"defect": "Sb on Pb's site"}, "method": {"name": "r²SCAN supercell at one k-point, searched from several starting structures in PBEsol, corrected for its size, and set against HSE06's band edges", "program": "VASP 6.6.1, with our DFT code for the band edges and the permittivity, and pydefect 0.10.1 for the correction"}, "notes": ["Charges from +1 to −1 were calculated, in a supercell of 90 atoms whose images lie 9.9 Å apart. There, at one mean-value k-point, away from Γ, VASP relaxed ten defect structures with PBEsol, and then, with r²SCAN, the best at each charge that the defect held. A relaxation stops, often at its first step in the second functional, once it is predicted to gain under 4 meV more in the first or 8 meV in the second, and that gain is counted. One that runs out of steps may have up to 50 meV left. The size correction (after Kumagai and Oba) uses a static permittivity of 11.9 to 12.2 by axis.", "Only the nearest neighbours are listed, so longer bonds may be left out. In such a compound of Pb, HSE06's gap may be too wide as well as too narrow, and the levels' depths err with it. The edges' error also passes into the formation energies of charged states, and of those with a shallow or localised carrier.", "The remaining notes are on the crystal's structure and ground state.", "The gap in r²SCAN is typically 20 to 30% too narrow, by our tests."], "caution": "Some of these results are doubtful; see the notes after them.", "values": {"host_band_gap_eV": 4.08, "stable_charges": [1, 0], "further_charges_may_be_stable": true, "transition_levels": [{"charges": "+1/0", "above_valence_band_eV": null, "below_conduction_band_eV": null}], "formation_energy_with_fermi_level_at_valence_band_top_eV": {"+1": -2.19, "0": null, "-1": 5.26}, "formation_energy_with_fermi_level_in_mid_gap_eV": -0.14, "growth_for_these_energies": {"favours_the_defect": "most", "chemical_potentials_from_elements_at_0_K_eV": {"Sb": -4.04, "Pb": -1.09}, "in_equilibrium_with": ["solid Li₂O from the Materials Project", "solid PbO from the Materials Project", "solid Li₅SbO₅ from the Materials Project"]}, "unpaired_electrons": {"+1": 0, "0": 1}}, "structure": {"cell": {"a": 5.521, "c": 15.626}, "sites": [["Li", "6c", 0, 0, 0.3491], ["Li", "18f", 0.0199, 0.3712, 0.8787], ["Pb", "3a", 0, 0, 0], ["O", "18f", 0.0083, 0.3559, 0.7507]], "relaxed_in": "r²SCAN", "starting_structure": "a measured one from the Crystallography Open Database"}, "ground_state": {"method": "r²SCAN", "program": "our DFT code", "energy_above_hull_meV_per_atom": 0, "magnetic_order": "none"}, "notes_on_the_results": {"notes": ["Aligned by the mean electrostatic potential, HSE06's valence-band top lies 0.76 eV below r²SCAN's, and its conduction-band bottom 0.23 eV above r²SCAN's, whose gap is 3.10 eV with the supercell's settings. These values leave out spin–orbit coupling, which widens the ground state's gap by 0.02 eV. Unless it is said below, a deep level stays put while those edges move, so its depth changes by that edge's shift.", "It isn't known whether the defect can turn negative.", "At a charge of +1, it has 6 O at 2.03 Å, where Pb had 6 O at 2.19 Å. At a charge of 0 the defect has the localised electron. 30% of its orbital is on one Pb, with 61% in all on six O nearby. The Pb's 6 bonds to O, of 2.19 Å, lengthen by 0.11 Å.", "The following capture's numbers are only for information, and aren't settled, since the energy of one of its two charges isn't. At a charge of 0 the defect can capture a hole from the valence-band top, which frees 3.15 eV. The atoms then move, by 1.6 amu^½ Å in mass-weighted distance, and give 1.17 eV to phonons, so the emission peaks at 1.98 eV. Of that relaxation, 0.39 eV is the correction for the cell's size, mostly for the ions' polarisation beyond it. The motion and its forces are only those within the cell. By the forces that set off that motion, the phonons' mean energy is 69 meV, and so the Huang–Rhys factor is 17. That makes the band 0.67 eV wide at half its height in the cold, and 0.72 eV at 300 K. The two states' parabolas cross 0.84 eV up, which is the classical barrier to capture without light. Any error in HSE06's gap passes into these energies.", "At a charge of 0 the electron is loosely trapped. In our tests such ones came out up to 1.1 eV deeper than in HSE06, so that charge's energy and levels aren't settled.", "These numbers aren't settled, and are only for information. With the Fermi level at the valence-band top, the formation energy came out at 0.96 eV at a charge of 0. A localised carrier's energy is from an orbital of the distorted cell without it, and moves with its band edge from r²SCAN to HSE06. Counted from the valence-band top, the runs put the level (+1/0) at 3.15 eV.", "O₂ is taken as no richer than at 1000 K and 1 bar, and all else is at 0 K. With the Fermi level less than 2.19 eV above the valence-band top its energy is below zero, so it would form until it had pushed the Fermi level back."], "on_the_method": {"known_error": "Twenty donors' levels were 0.15 eV from measured ones on average, but the seven deeper than 0.1 eV were 0.4 off and the worst 1.4; formation energies were 0.5 eV off for Schottky and Frenkel pairs, nearly all in halides, and a like calculation of neutral oxygen vacancies was 0.8 eV off."}}, "run_times": {"this_property": ["Our DFT code, r²SCAN single point (15 atoms, 4×4×4 k-mesh): 6 s on 4 vCPUs (AMD EPYC).", "Our DFT code, HSE06 single point with band energies (15 atoms, 50 k-points, bands at 2 k-points): 29 s on 16 vCPUs (AMD EPYC).", "Our DFT code, r²SCAN single point with band energies (15 atoms, 196 k-points, bands at 4 k-points): 7 s on 4 vCPUs (AMD EPYC).", "Our DFT code, r²SCAN DFPT Γ-point phonons, permittivity and Born charges with their ground state (15 atoms, 4×4×4 k-mesh, further k-points of its own for the field's response): 15 s on 16 vCPUs (AMD EPYC).", "pydefect, finite-size charge corrections, 14 runs: 2 to 4 s each on 4 vCPUs (Intel Xeon), summing to 38 s.", "Its runs, timed or not, include those on the perfect crystal, and any on an element, but not those behind its hull of competing phases."]}}